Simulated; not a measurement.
{"formula": "Hf3Ni4Bi2Sb2", "space_group": "I-42m", "property": "band gap under pressure", "method": {"name": "r²SCAN, from cells of slightly less and more volume with the shape and atoms relaxed, at 0 K", "program": "dft", "known_error": "In our tests of r²SCAN on nine mostly stiff crystals without moments, the gap's dE/d ln V was on average 1.0 eV from the measured one and its dE/dP 7 meV per GPa, though a soft crystal's error per GPa can be many times that."}, "notes": ["The slopes leave out spin–orbit coupling, which can change them.", "The remaining notes are on the crystal's structure and ground state.", "Without spin–orbit coupling, the gap in r²SCAN of a compound of Pb, Bi or Po can be far wider than the real one, as it is in PbTe and Bi₂Te₃."], "structure": {"cell": {"a": 6.09, "c": 12.142}, "sites": [["Hf", "2a", 0, 0, 0], ["Hf", "4d", 0, 0.5, 0.25], ["Ni", "8i", 0.2375, 0.2375, 0.1335], ["Bi", "4c", 0, 0.5, 0], ["Sb", "4e", 0, 0, 0.2618]], "relaxed_in": "r²SCAN", "starting_structure": "a calculated one from the Open Quantum Materials Database"}, "values": {"gap_slope_with_pressure_meV_per_GPa": 11.5, "gap_slope_with_log_volume_eV": -1.31, "least_direct_gap_slope_with_log_volume_eV": -1.18, "hydrostatic_bulk_modulus_GPa": 114}, "ground_state": {"method": "r²SCAN", "program": "dft", "energy_above_hull_meV_per_atom": 0, "band_gap_eV": 0.5, "band_gap_with_spin_orbit_eV": 0.51, "magnetic_order": "none"}, "notes_on_the_results": {"notes": ["With 2% less and more volume (steps of 0.02 in ln V), and the shape and atoms relaxed, the pressure changes by +2.39 and −2.18 GPa, which is a bulk modulus of 114 GPa. Each 1% of volume changes a by 0.32% and c by 0.35%.", "The r²SCAN gap changes by +26 meV when squeezed and by −27 meV when stretched, so dE/d ln V is −1.31 eV and dE/dP is 11.5 meV per GPa.", "The least direct gap changes by +23 meV when squeezed and by −24 meV when stretched, so its dE/d ln V is −1.18 eV and its dE/dP is 10.4 meV per GPa."]}, "run_times": {"this_property": ["r²SCAN relaxation in a fixed cell, 5 runs (11 atoms, 200 k-points): from 11 s (1 step) to 21 s (4 steps) on 16 vCPUs (AMD EPYC), summing to 81 s.", "r²SCAN single point with band energies, 3 runs (11 atoms, 5×5×5 k-mesh, bands at 33 k-points): 25 to 27 s each on 4 vCPUs (AMD EPYC), summing to 78 s.", "Together these used 27 vCPU-minutes."]}}